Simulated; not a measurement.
{"formula": "CaCo2B6", "space_group": "Immm", "property": "optical response and colour of a metal", "method": {"name": "r²SCAN", "program": "dft", "known_error": "In our tests on 21 metals, its reflectance near 633 nm missed the measured one by 4 percentage points in the median, but by 19 to 28 in copper, TiN and AuAl₂, and in an earlier test by 38 in VN."}, "notes": ["The spectrum is that of independent particles, without local fields or spin–orbit coupling. The free electrons' damping isn't calculated, but taken as 0.1 eV. The transitions between bands are smeared by 0.1 eV, and their lifetimes, which would smooth peaks and dips, are left out.", "A reflectance is a flat surface's at normal incidence, and the colour is that of its mirror reflection in daylight. They and ε are means over polarisations. The film is free-standing and has that mean ε, and the sunlight is AM1.5G. The sphere is far smaller than the wavelength, and a value for a range is a mean over photon energy. The dip is the lowest clear local minimum from 390 to 750 nm, and its place is only rough.", "The lowest plasmon is taken as the first energy at which ε₁ rises through zero with an ε₂ under 2, or under 5 if that zero is sharp. The strongest peak of energy loss can lie far higher. Over 8 eV ε₁ often grazes zero, so the plasmon can be many eV wide, and another zero could have counted. Its energy hasn't been tested against measurement.", "The remaining notes are on the crystal's structure and ground state.", "r²SCAN puts the magnetic metals Cr, Fe and Co too low in energy beside many of their compounds, so one that has been made can seem unstable, most of all where that element is among its competing phases."], "structure": {"cell": {"a": 3.096, "b": 6.206, "c": 8.21}, "sites": [["Ca", "2a", 0, 0, 0], ["Co", "4j", 0.5, 0, 0.3405], ["B", "4h", 0, 0.14, 0.5], ["B", "8l", 0, 0.2345, 0.3047]], "relaxed_in": "r²SCAN", "starting_structure": "a calculated one from the Open Quantum Materials Database"}, "values": {"unscreened_plasma_energy_of_free_electrons_eV": 1.84, "least_unscreened_plasma_energy_over_polarisations_eV": 1.44, "polarisation_of_plasmon_and_onset": "along b", "lowest_plasmon_eV": 20.65, "interband_onset_eV": null, "reflectance_percent": {"450 nm": 39, "550 nm": 48, "633 nm": 51, "650 nm": 53}, "permittivity_at_633_nm": {"ε1": -0.51, "ε2": 15}, "dip_in_reflectance": {"wavelength_nm": 410, "reflectance_percent": 34}, "interband_ε2": {"0.5 eV": 19, "0.75 eV": 19, "1 eV": 38, "1.25 eV": 34, "1.5 eV": 30, "2 eV": 15, "3 eV": 8.7, "5 eV": 9.7}, "plasmonic_quality_−ε1/ε2_at_633_nm": 0.03, "colour_CIELAB": {"L*": 74, "a*": 1, "b*": 9, "C*": 10}, "sunlight_absorbed_by_an_opaque_piece_percent": 49, "daylight_through_a_10_nm_film_percent": 35, "width_of_hyperbolic_range_eV": 0.0, "absorption_of_a_small_sphere_in_water_um2_per_um3": {"400 to 700 nm": 17, "700 to 1350 nm": 4.6}, "mean_interband_ε2_from_800_to_2500_nm": 29}, "ground_state": {"method": "r²SCAN", "program": "dft", "energy_above_hull_meV_per_atom": 49, "magnetic_order": "none"}, "notes_on_the_results": {"notes": ["The free electrons' plasma energy is 1.84 eV (1.9 along a, 2.2 along b and 1.4 along c). The plasmon is given for light polarised along b, where the crystal conducts best. That polarisation's ε₁ first rises through zero at 0.30 eV, but with an ε₂ of 48 that is too damped to count as a plasmon. The lowest zero that is sharp, or has little loss, is the plasmon at 20.65 eV.", "Up to 8 eV, the mean ε₂ of the transitions between bands has local peaks of 41 at 1.1 eV and 12 at 4.1 eV. For light polarised along b, the ε₂ of the transitions between bands is already over 1 at 0.3 eV, the lowest energy that is looked at, so no onset is given. A clear window, in which it stays under 1 just above the plasmon, is looked for only where the plasmon lies under 5 eV.", "At 633 nm, by axis, ε is 7.1 + 16i along a, 0.79 + 12i along b and −9.4 + 18i along c. Depending on the polarisation, it reflects 45% along a, 44% along b and 64% along c, a contrast of 20 points.", "The absorption of a small sphere of it in water has no strong, clear peak between 0.5 and 5 eV, but rises to 46 μm² per μm³ by 5 eV. The sphere's plasmon needs ε₁ near −3.5 and a small ε₂.", "From 6.15 eV to 8 eV, the highest that is looked at, ε₁ is negative for one polarisation and positive for another, and that is the widest of several such stretches. But to count as hyperbolic it has to be larger in size than ε₂ in both, and no such range is 0.05 eV wide. Within that stretch it comes nearest at 6.72 eV, where ε is −1.6 + 6.0i along a, 0.61 + 5.1i along b and 1.1 + 4.0i along c."]}, "run_times": {"this_property": ["r²SCAN single point with independent-particle optics (9 atoms, 864 k-points, 432-point k-mesh for the optics, 76 bands, k·p interpolation between the k-points): 63 s on 4 vCPUs (AMD EPYC)."]}}